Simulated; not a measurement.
{"formula": "MgHgS2", "space_group": "P3m1", "property": "point defect", "of": {"defect": "Fe on Mg's site"}, "method": {"name": "HSE06 supercell at one k-point, with the atoms held where r²SCAN left them after a search in PBEsol, and corrected for its size", "program": "VASP 6.6.1, with our DFT code for the band gap and the permittivities, and pydefect 0.10.1 for the correction", "known_error": "Twelve levels of V to Ni in five semiconductors, none an oxide or halide, lay 0.2 eV too near the valence band on average and up to 0.75."}, "notes": ["Charges from +4 to −2 were calculated, in a supercell of 48 atoms whose images lie 10.6 Å apart. There, at one mean-value k-point, away from Γ, VASP relaxed 37 defect structures with PBEsol, and then, with r²SCAN, the best at each charge that the defect held. A relaxation stops, often at its first step in the second functional, once it is predicted to gain under 4 meV more in the first or 8 meV in the second, and that gain is counted. One that runs out of steps may have up to 50 meV left. The size correction (after Kumagai and Oba) uses a static permittivity of 10.0 to 12.1 by axis.", "An electron that might trap itself beside it wasn't sought. Only the nearest neighbours are listed, so longer bonds may be left out."], "caution": "Some of these results are doubtful; see the notes after them.", "values": {"host_band_gap_eV": 1.73, "stable_charges": [1, 0], "transition_levels": [{"charges": "+1/0", "above_valence_band_eV": 0.49, "below_conduction_band_eV": 1.24}]}, "structure": {"cell": {"a": 4.108, "c": 6.66}, "sites": [["Mg", "1a", 0, 0, 0], ["Hg", "1b", "1/3", "2/3", 0.4892], ["S", "1a", 0, 0, 0.6309], ["S", "1b", "1/3", "2/3", 0.105]], "relaxed_in": "r²SCAN", "starting_structure": "a calculated one from the Open Quantum Materials Database"}, "ground_state": {"method": "r²SCAN", "program": "our DFT code", "energy_above_hull_meV_per_atom": 40, "magnetic_order": "none"}, "notes_on_the_results": {"notes": ["VASP then ran HSE06 on four of the defect's structures and on the perfect cell, with the atoms held. Those are the states that were stable in r²SCAN or might become so, with any other spin that lay lowest in PBEsol but that neither of the two could hold, and the hybrid hasn't tested any other charge. The valence-band top is the perfect cell's highest level, moved by r²SCAN's step from its k-point to the true top, and the gap of 1.7 eV is HSE06's by our DFT code. These values leave out spin–orbit coupling, which narrows the ground state's gap by 0.03 eV.", "As the Fermi level rises through the gap, the defect's charge goes from +1 to 0. (+1/0) lies 0.49 eV above the valence-band top and 1.24 eV below the conduction-band bottom. No negative state was found to be stable in the gap.", "Counting from the valence-band top, the study from r²SCAN's energies, in the same gap, has (+1/0) at 0.97 eV.", "At a charge of 0, with four unpaired electrons and 96% of the atoms' spin on one Fe, it has 4 S at 2.35 to 2.39 Å, where Mg had 4 S at 2.47 Å. At a charge of +1, with five unpaired electrons and 87% of the atoms' spin on one Fe, it has 4 S at 2.27 to 2.34 Å, where Mg had 4 S at 2.47 Å.", "In HSE06 some of the charge is in a band at a charge of +3 and +2, so those are left out.", "At a charge of +3 at least one starting structure didn't settle, or rearranged the whole cell, and is left out. Where Fe has a partly filled d or f shell, its levels are less sure, since its structures and spins come from semilocal functionals, and a hybrid too can misplace such a shell.", "The remaining notes are on the crystal's structure and ground state.", "Another structure of this formula, one from Alexandria in space group Pna2_1, lies 5 meV per atom below the crystal.", "Without spin–orbit coupling, a narrow gap in r²SCAN of a compound of Sb, Te, Hg or Tl can be too wide as well as too narrow."]}, "run_times": {"this_property": ["Our DFT code, r²SCAN single point (4 atoms, 144 k-points): 5 s on 4 vCPUs (Intel Xeon).", "Our DFT code, HSE06 single point (4 atoms, 196 k-points): 22 s on 16 vCPUs (Intel Xeon).", "Our DFT code, r²SCAN single point with band energies (4 atoms, 240 k-points, bands at 4 k-points): 5 s on 4 vCPUs (Intel Xeon).", "Our DFT code, r²SCAN DFPT Γ-point phonons, permittivity and Born charges with their ground state (4 atoms, 288 k-points, 1,125-point k-mesh for the density and further k-points of its own for the field's response): 25 s on 16 vCPUs (AMD EPYC).", "pydefect, finite-size charge corrections, 44 runs: 2 to 3 s each on 4 vCPUs, summing to 95 s.", "Its runs, timed or not, include those on the perfect crystal, and the semilocal search for the defect's structures."]}}